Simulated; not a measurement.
{"formula": "PbAc2Br2", "space_group": "R-3m", "property": "band gap", "method": {"name": "HSE06, without phonons or spin–orbit coupling, but for the values that name the coupling", "program": "dft", "known_error": "In our tests on ten halides of Tl or Pb, HSE06 without spin–orbit coupling missed the measured gap by 0.3 eV on average, either way."}, "notes": ["The change that spin–orbit coupling makes to the gap is from HSE06 made self-consistent with it.", "In our tests on five halides of Tl or Pb, HSE06's gap with the coupling was 0.4 to 1.0 eV narrower than the measured one.", "Coordinates of k are in the reciprocal axes of the conventional cell.", "The remaining notes are on the crystal's structure and ground state.", "The ground state's two gaps alone don't show whether spin–orbit coupling has inverted the bands."], "structure": {"cell": {"a": 4.778, "c": 29.721}, "sites": [["Pb", "3a", 0, 0, 0], ["Ac", "6c", 0, 0, 0.3962], ["Br", "6c", 0, 0, 0.2139]], "relaxed_in": "r²SCAN+rVV10", "starting_structure": "a calculated one from the Alexandria database"}, "values": {"band_gap_eV": 0.7, "gap_type": "indirect", "valence_top_at": "Γ", "conduction_bottom_at": "zone-boundary point k = (0, 0.5, 1)", "least_direct_gap_eV": 0.92, "least_direct_gap_at": "zone-boundary point k = (0, 0.5, 1)", "band_gap_with_spin_orbit_eV": 0.35, "least_direct_gap_with_spin_orbit_eV": 0.78}, "ground_state": {"method": "r²SCAN+rVV10", "program": "dft", "energy_above_hull_meV_per_atom": 50, "band_gap_eV": 0.54, "band_gap_with_spin_orbit_eV": 0.23, "magnetic_order": "none"}, "run_times": {"this_property": ["HSE06 single point with band energies (5 atoms, 100 k-points, bands at 2 k-points): 42 s on 16 vCPUs (Intel Xeon).", "HSE06+SOC single point (5 atoms, 100 k-points): 60 min on 32 vCPUs (Intel Xeon).", "HSE06+SOC single point with band energies (5 atoms, 100 k-points, bands at 6 k-points): 58 min on 32 vCPUs (AMD EPYC).", "Together these used 63 vCPU-hours."]}}